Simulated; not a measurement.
{"material": "amorphous Al₂Mg₂O₅ on Si₃Ge", "family": "amorphous insulators on silicon, germanium and other cubic channels", "design": {"channel": "Si3Ge", "host": "Mg", "guest": "Al", "share": 0.5, "nitrogen": 0}, "what": "one cell of amorphous Al₂Mg₂O₅", "formula": "Al28Mg28O70", "method": "Quenched from the melt with the learned potential PET-MAD, which also gave the vibrations, and relaxed with its cell in r²SCAN (our DFT code). The gap with vibrations is from one snapshot, so its difference from the gap at rest is noisy. A gap is at Γ. It passes over one filled level for every 20 anions, and up to as many empty ones that are spread over fewer than ten atoms. The optical permittivity is from r²SCAN in VASP.", "check_against_measurements": {"summary": "This method failed its check, against internal photoemission from one group on 12 channels and photoemission from seven groups on silicon. Between channels, a change in the insulator's conduction edge over the channel's valence edge was 0.68 eV off (root mean square), where 0.5 was allowed and predicting no change gives 0.70. A change of insulator was 0.69 eV off for electrons, against 0.64, and 0.87 for holes, against 0.92. Without silica, both were about twice as far off as predicting no change. Against internal photoemission, the conduction edges of insulators other than silica lay 0.5 eV too low on silicon, on average, and 0.5 eV too high on germanium. Barriers for holes were 0.7 eV too high on average, and Al₂O₃'s and HfO₂'s on silicon 0.9 to 2.3 eV too high. Nine of the alloy channels weren't compared, SiGe among them. The channel's gap, which the barrier for electrons subtracts, is unchecked, as are the density, the permittivity and the bonds.", "properties": {}}, "caveats": ["By our own rule, a cell is partly crystallised if its cations' strongest Bragg peak is over half a perfect crystal's. Glassy ones have 0.15 to 0.4 of it, and some lie between.", "The hybrid's gaps of these glasses can miss those of real films by about 2 eV either way. Silica's is 9.9 eV against a measured 8.9 (Afanas'ev and Stesmans, 2000)."], "quench_ps": 14.1, "partly_crystallised": false, "density_g_cm3": 2.742, "optical_permittivity_zz": 2.629, "gap_ev": {"r2scan": 3.822, "hse06": 4.861, "dielectric_dependent_pbe0": 6.867, "dielectric_dependent_pbe0_with_vibrations": 6.646}, "cations": {"Al": {"anions_around": 4.179, "median_bond_angstrom": 1.771}, "Mg": {"anions_around": 4.357, "median_bond_angstrom": 2.015}}, "largest_force_left_ev_angstrom": 0.028, "structure_from_learned_potential": {"lattice_angstrom": [[11.545, 0.0, 0.0], [0.0, 11.545, 0.0], [0.0, 0.0, 11.545]], "sites_fractional": [["Mg", 0.2667, 0.8914, 0.9145], ["O", 0.5561, 0.8642, 0.3853], ["O", 0.1894, 0.3001, 0.8384], ["O", 0.862, 0.8646, 0.5005], ["O", 0.25, 0.6169, 0.9784], ["O", 0.1495, 0.7966, 0.8164], ["O", 0.1838, 0.1958, 0.3672], ["Mg", 0.5944, 0.7569, 0.0189], ["O", 0.6356, 0.4525, 0.98], ["Mg", 0.1388, 0.6107, 0.8562], ["O", 0.8358, 0.4793, 0.8514], ["O", 0.2548, 0.9219, 0.3558], ["O", 0.8965, 0.5988, 0.5458], ["O", 0.3505, 0.1891, 0.7202], ["Al", 0.6832, 0.5637, 0.8912], ["O", 0.5784, 0.8094, 0.6822], ["Mg", 0.8448, 0.6486, 0.262], ["Al", 0.9428, 0.4829, 0.4627], ["Mg", 0.7602, 0.9768, 0.9248], ["Mg", 0.4167, 0.5626, 0.2089], ["O", 0.8877, 0.3525, 0.5171], ["Mg", 0.6706, 0.3836, 0.1384], ["Mg", 0.4074, 0.5356, 0.944], ["Al", 0.9232, 0.9772, 0.4236], ["Mg", 0.2839, 0.3175, 0.4243], ["Mg", 0.8231, 0.912, 0.6646], ["Al", 0.1959, 0.5052, 0.5673], ["Mg", 0.3409, 0.9317, 0.2051], ["O", 0.4671, 0.5921, 0.6239], ["Al", 0.0775, 0.3032, 0.9407], ["Al", 0.5518, 0.6665, 0.727], ["Al", 0.5589, 0.9188, 0.7922], ["Mg", 0.4985, 0.8816, 0.5413], ["O", 0.0655, 0.991, 0.4761], ["Mg", 0.0923, 0.2665, 0.2463], ["Mg", 0.3458, 0.0195, 0.7113], ["Al", 0.9566, 0.7417, 0.5283], ["O", 0.2362, 0.0652, 0.181], ["O", 0.6937, 0.0157, 0.7488], ["O", 0.8636, 0.4785, 0.3261], ["Mg", 0.5702, 0.4424, 0.636], ["O", 0.9346, 0.1986, 0.2544], ["Al", 0.9269, 0.5363, 0.9609], ["O", 0.5826, 0.2595, 0.6515], ["Mg", 0.2141, 0.7444, 0.6697], ["O", 0.6426, 0.8739, 0.1809], ["Al", 0.5927, 0.976, 0.289], ["O", 0.1792, 0.5805, 0.6962], ["O", 0.675, 0.2335, 0.8696], ["O", 0.3105, 0.8414, 0.0693], ["Mg", 0.0094, 0.0414, 0.8804], ["Al", 0.4041, 0.3031, 0.1123], ["O", 0.1079, 0.7732, 0.54], ["Al", 0.3368, 0.2656, 0.8568], ["Al", 0.9143, 0.2187, 0.5796], ["O", 0.8595, 0.8028, 0.1756], ["O", 0.5635, 0.454, 0.2548], ["O", 0.6721, 0.5654, 0.7293], ["O", 0.9067, 0.5746, 0.1099], ["Mg", 0.8961, 0.7515, 0.0184], ["O", 0.2187, 0.9713, 0.624], ["O", 0.3605, 0.4457, 0.0826], ["Al", 0.2107, 0.881, 0.4927], ["Al", 0.2148, 0.1231, 0.0461], ["O", 0.468, 0.0451, 0.2541], ["O", 0.2754, 0.5771, 0.4587], ["O", 0.1122, 0.2364, 0.0744], ["Mg", 0.3411, 0.1343, 0.3145], ["Al", 0.5736, 0.3218, 0.9378], ["Al", 0.2261, 0.7208, 0.0943], ["Mg", 0.1911, 0.4901, 0.0959], ["O", 0.4267, 0.2239, 0.4605], ["O", 0.3375, 0.2092, 0.0018], ["O", 0.0777, 0.4329, 0.2162], ["O", 0.6231, 0.4525, 0.4791], ["Mg", 0.7543, 0.3747, 0.421], ["O", 0.6947, 0.257, 0.3244], ["O", 0.8153, 0.0417, 0.0712], ["Al", 0.9943, 0.808, 0.8089], ["O", 0.9788, 0.9551, 0.2812], ["Mg", 0.8446, 0.5983, 0.7096], ["O", 0.5101, 0.6917, 0.1521], ["O", 0.2607, 0.3715, 0.5794], ["Mg", 0.1308, 0.038, 0.3188], ["O", 0.8391, 0.3521, 0.101], ["O", 0.9952, 0.704, 0.3453], ["O", 0.6213, 0.8915, 0.9252], ["Mg", 0.144, 0.5927, 0.3396], ["O", 0.4802, 0.6438, 0.375], ["Al", 0.395, 0.6528, 0.5012], ["O", 0.8218, 0.2192, 0.698], ["O", 0.5491, 0.2736, 0.08], ["Al", 0.6824, 0.1707, 0.7299], ["O", 0.6933, 0.6598, 0.3223], ["O", 0.7444, 0.0224, 0.3032], ["Al", 0.6003, 0.5494, 0.367], ["Mg", 0.1921, 0.2616, 0.6741], ["O", 0.4476, 0.3697, 0.8612], ["O", 0.0547, 0.1809, 0.6283], ["O", 0.4842, 0.0323, 0.6138], ["O", 0.2483, 0.6191, 0.2084], ["O", 0.9834, 0.9726, 0.7216], ["O", 0.3729, 0.2937, 0.2595], ["O", 0.5277, 0.6404, 0.8776], ["Al", 0.7871, 0.9376, 0.1773], ["Al", 0.462, 0.1823, 0.6001], ["O", 0.0827, 0.7713, 0.1142], ["Al", 0.9281, 0.4421, 0.1871], ["Al", 0.0795, 0.03, 0.6206], ["O", 0.3437, 0.7922, 0.549], ["Al", 0.5785, 0.7522, 0.2758], ["O", 0.9147, 0.8926, 0.9128], ["O", 0.0582, 0.4535, 0.9613], ["O", 0.8653, 0.1163, 0.4706], ["Mg", 0.83, 0.3072, 0.8489], ["O", 0.9556, 0.2112, 0.9139], ["O", 0.9789, 0.6637, 0.89], ["Mg", 0.5286, 0.3011, 0.3396], ["O", 0.4084, 0.9238, 0.8237], ["Mg", 0.8986, 0.1906, 0.0862], ["Al", 0.0039, 0.8118, 0.234], ["O", 0.7472, 0.6772, 0.9656], ["O", 0.1724, 0.0381, 0.9282], ["Al", 0.8094, 0.1602, 0.3283], ["O", 0.9052, 0.7596, 0.6921], ["O", 0.0886, 0.4801, 0.4602]]}, "structure_after_r2scan": {"lattice_angstrom": [[11.503, -0.001, 0.222], [-0.001, 11.725, -0.117], [0.222, -0.117, 11.482]], "sites_fractional": [["Mg", 0.2669, 0.8899, 0.913], ["O", 0.555, 0.8601, 0.387], ["O", 0.1876, 0.2959, 0.8405], ["O", 0.865, 0.8648, 0.5033], ["O", 0.2483, 0.6118, 0.9821], ["O", 0.1513, 0.7943, 0.8151], ["O", 0.1783, 0.1895, 0.3602], ["Mg", 0.5881, 0.7602, 0.0227], ["O", 0.624, 0.4603, 0.9747], ["Mg", 0.1414, 0.6112, 0.8581], ["O", 0.8341, 0.4803, 0.8504], ["O", 0.2577, 0.9133, 0.35], ["O", 0.8966, 0.6004, 0.5417], ["O", 0.3515, 0.1922, 0.7159], ["Al", 0.6816, 0.5691, 0.8912], ["O", 0.5805, 0.8113, 0.6848], ["Mg", 0.8505, 0.6498, 0.2624], ["Al", 0.9456, 0.4842, 0.4562], ["Mg", 0.7578, 0.976, 0.926], ["Mg", 0.4125, 0.5646, 0.2221], ["O", 0.8994, 0.3508, 0.5092], ["Mg", 0.6635, 0.4003, 0.129], ["Mg", 0.4104, 0.5367, 0.9519], ["Al", 0.9296, 0.9746, 0.4269], ["Mg", 0.2771, 0.311, 0.4187], ["Mg", 0.8271, 0.9108, 0.6687], ["Al", 0.1936, 0.5043, 0.5642], ["Mg", 0.3484, 0.9278, 0.197], ["O", 0.4691, 0.5947, 0.6321], ["Al", 0.074, 0.2992, 0.9464], ["Al", 0.5541, 0.671, 0.731], ["Al", 0.5607, 0.9205, 0.7967], ["Mg", 0.5009, 0.8811, 0.5461], ["O", 0.0711, 0.9832, 0.4786], ["Mg", 0.0805, 0.2588, 0.2451], ["Mg", 0.3471, 0.0235, 0.7095], ["Al", 0.9575, 0.741, 0.5212], ["O", 0.2445, 0.0591, 0.1737], ["O", 0.6926, 0.0191, 0.7509], ["O", 0.8617, 0.4801, 0.326], ["Mg", 0.5741, 0.4462, 0.6402], ["O", 0.9206, 0.1992, 0.2515], ["Al", 0.927, 0.5337, 0.9582], ["O", 0.5855, 0.2588, 0.647], ["Mg", 0.2121, 0.7392, 0.6639], ["O", 0.6415, 0.8691, 0.1794], ["Al", 0.5906, 0.9701, 0.2922], ["O", 0.1744, 0.5801, 0.6948], ["O", 0.6738, 0.2399, 0.8654], ["O", 0.3179, 0.8345, 0.0621], ["Mg", 0.0089, 0.0392, 0.8873], ["Al", 0.3998, 0.307, 0.1111], ["O", 0.1155, 0.7635, 0.5261], ["Al", 0.3357, 0.2677, 0.8545], ["Al", 0.9205, 0.2191, 0.5734], ["O", 0.8613, 0.806, 0.176], ["O", 0.5645, 0.4503, 0.2631], ["O", 0.6754, 0.5721, 0.7309], ["O", 0.9051, 0.5731, 0.1088], ["Mg", 0.8894, 0.7483, 0.0173], ["O", 0.2206, 0.9704, 0.6239], ["O", 0.3584, 0.4491, 0.0918], ["Al", 0.2146, 0.8808, 0.4913], ["Al", 0.2173, 0.1206, 0.0429], ["O", 0.4702, 0.0399, 0.2534], ["O", 0.2853, 0.5776, 0.4659], ["O", 0.1096, 0.226, 0.0731], ["Mg", 0.342, 0.1329, 0.3061], ["Al", 0.5701, 0.327, 0.9338], ["Al", 0.2298, 0.7197, 0.096], ["Mg", 0.187, 0.494, 0.1065], ["O", 0.4226, 0.2248, 0.4584], ["O", 0.3378, 0.2125, 0.9991], ["O", 0.0693, 0.4187, 0.207], ["O", 0.6361, 0.4636, 0.4863], ["Mg", 0.7574, 0.3708, 0.423], ["O", 0.6882, 0.245, 0.3481], ["O", 0.8103, 0.0404, 0.0713], ["Al", 0.9963, 0.8057, 0.8099], ["O", 0.9844, 0.9577, 0.2815], ["Mg", 0.8492, 0.6009, 0.7091], ["O", 0.5051, 0.6897, 0.1572], ["O", 0.246, 0.3688, 0.5729], ["Mg", 0.1376, 0.0308, 0.3155], ["O", 0.8283, 0.3556, 0.1], ["O", 0.9918, 0.7147, 0.346], ["O", 0.6205, 0.8902, 0.9267], ["Mg", 0.1542, 0.633, 0.3671], ["O", 0.4871, 0.642, 0.3808], ["Al", 0.4023, 0.6528, 0.5099], ["O", 0.8244, 0.2217, 0.6932], ["O", 0.5471, 0.2827, 0.0777], ["Al", 0.6838, 0.1728, 0.7259], ["O", 0.6951, 0.658, 0.3141], ["O", 0.7407, 0.0164, 0.3054], ["Al", 0.6083, 0.5485, 0.3702], ["Mg", 0.1914, 0.2603, 0.6752], ["O", 0.4449, 0.3724, 0.8595], ["O", 0.0573, 0.1784, 0.6252], ["O", 0.4855, 0.0355, 0.6041], ["O", 0.2442, 0.6265, 0.2167], ["O", 0.9842, 0.9734, 0.7256], ["O", 0.3711, 0.2909, 0.2586], ["O", 0.5249, 0.6463, 0.8814], ["Al", 0.7842, 0.9357, 0.1755], ["Al", 0.4656, 0.1828, 0.5938], ["O", 0.0872, 0.7732, 0.1119], ["Al", 0.923, 0.4405, 0.1834], ["Al", 0.0814, 0.0302, 0.6228], ["O", 0.3468, 0.7916, 0.5518], ["Al", 0.5785, 0.7476, 0.2777], ["O", 0.9123, 0.8884, 0.915], ["O", 0.0538, 0.4482, 0.96], ["O", 0.8706, 0.1117, 0.4708], ["Mg", 0.8322, 0.3082, 0.8457], ["O", 0.9511, 0.2106, 0.9162], ["O", 0.9781, 0.6611, 0.8886], ["Mg", 0.5277, 0.2947, 0.3345], ["O", 0.41, 0.9333, 0.8228], ["Mg", 0.8808, 0.1933, 0.087], ["Al", 0.0039, 0.8165, 0.2308], ["O", 0.7422, 0.6791, 0.9697], ["O", 0.1741, 0.0348, 0.9258], ["Al", 0.8034, 0.1517, 0.3357], ["O", 0.912, 0.7602, 0.691], ["O", 0.0917, 0.4972, 0.4524]]}, "run_times": ["r²SCAN and HSE06 on the channel's crystal in our DFT code (8 atoms): 120 s on 16 vCPUs (Intel Xeon).", "melt, quench and vibrations of the glass with PET-MAD, 6 runs (126 atoms): 1,269 to 2,663 s each on 4 vCPUs (AMD EPYC, Intel Xeon).", "r²SCAN relaxation of the glass in our DFT code, 6 runs (126 atoms): 90 to 244 s each on 16 vCPUs (AMD EPYC, Intel Xeon).", "levels of the glass in our DFT code, once with HSE06 and twice with dielectric-dependent PBE0, 6 runs (126 atoms): 185 to 324 s each on 16 vCPUs (AMD EPYC).", "melt and quench of the insulator on the channel with PET-MAD, 10 runs (248 atoms): 538 to 3,860 s each on 16 vCPUs (AMD EPYC, Intel Xeon).", "r²SCAN relaxation of the stack in our DFT code, 10 runs (248 atoms): 122 to 525 s each on 16 vCPUs (AMD EPYC, Intel Xeon)."]}